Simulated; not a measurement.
{"formula": "Ta3SnC2", "space_group": "P6_3/mmc", "property": "Bader charges", "method": {"name": "r²SCAN, with Bader's analysis of the density", "program": "our DFT code", "known_error": "In our tests on over 100 crystals, our DFT code's and VASP's mean charges of an element differed by 0.01 e in the median, and by about 0.3 e at most, in perchlorates, where our DFT code's match a calculation with all the electrons."}, "notes": ["Sites are numbered by element in the order of the structure's list, and are given only where an element's atoms differ by 0.05 e or more.", "A Bader charge is not an oxidation state: in a salt it's usually smaller, and in an alloy it also counts how the atoms share the space.", "Our own script averages the atoms' charges, and gives any maximum of the density on a bond between two like atoms of a non-metal or metalloid to those atoms.", "Electrons between the atoms, as in an electride, count as an atom's unless the density has a maximum there.", "The values leave out spin–orbit coupling.", "The remaining notes are on the crystal's structure and ground state.", "r²SCAN puts grey tin, the reference for Sn, about 0.1 eV per atom too far below white tin, the metal (against the real difference in Mehl et al., arXiv:2010.07168). So a metal's formation energy can be about 0.1 eV too high for each Sn atom, as our fit to measured intermetallics also finds, with a wide scatter. That changes its energy above the hull only where elemental Sn is a competing phase."], "structure": {"cell": {"a": 3.163, "c": 19.418}, "sites": [["Ta", "2a", 0, 0, 0], ["Ta", "4f", "1/3", "2/3", 0.1285], ["Sn", "2b", 0, 0, 0.25], ["C", "4f", "1/3", "2/3", 0.567]], "relaxed_in": "r²SCAN", "starting_structure": "a calculated one from the Open Quantum Materials Database"}, "values": {"mean_charges_e": {"Ta": 1.53, "Sn": -0.6, "C": -1.99}, "charges_of_unlike_sites_e": {"Ta1": 1.97, "Ta2": 1.31}, "mean_basin_volumes_Å3": {"Ta": 13.0, "Sn": 22.6, "C": 11.3}}, "ground_state": {"method": "r²SCAN", "program": "our DFT code", "energy_above_hull_meV_per_atom": 120, "magnetic_order": "none"}, "run_times": {"this_property": ["Our DFT code, r²SCAN single point with Bader charges (12 atoms, 768 k-points): 38 s on 4 vCPUs (Intel Xeon)."]}}